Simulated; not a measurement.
{"formula": "ZrTa4Ru5", "space_group": "P4/mmm", "property": "optical response and colour of a metal", "method": {"name": "r²SCAN", "program": "dft", "known_error": "In our tests on 21 metals, its reflectance near 633 nm missed the measured one by 4 percentage points in the median, but by 19 to 28 in copper, TiN and AuAl₂, and in an earlier test by 38 in VN."}, "notes": ["The spectrum is that of independent particles, without local fields or spin–orbit coupling. The free electrons' damping isn't calculated, but taken as 0.1 eV. The transitions between bands are smeared by 0.1 eV, and their lifetimes, which would smooth peaks and dips, are left out.", "A reflectance is a flat surface's at normal incidence, and the colour is that of its mirror reflection in daylight. They and ε are means over polarisations. The film is free-standing and has that mean ε, and the sunlight is AM1.5G. The sphere is far smaller than the wavelength, and a value for a range is a mean over photon energy. The dip is the lowest clear local minimum from 390 to 750 nm, and its place is only rough.", "These are the figures of the magnetic order that is given, and can change much with that order. The plasma energy and colour can be far off if the moments are false.", "The lowest plasmon is taken as the first energy at which ε₁ rises through zero with an ε₂ under 2, or under 5 if that zero is sharp. The strongest peak of energy loss can lie far higher. Over 8 eV ε₁ often grazes zero, so the plasmon can be many eV wide, and another zero could have counted. Its energy hasn't been tested against measurement."], "caution": "The crystal's structure or ground state is in some doubt; see the notes after the results.", "structure": {"cell": {"a": 3.096, "c": 16.844}, "sites": [["Zr", "1a", 0, 0, 0], ["Ta", "2g", 0, 0, 0.2048], ["Ta", "2g", 0, 0, 0.4022], ["Ru", "1d", 0.5, 0.5, 0.5], ["Ru", "2h", 0.5, 0.5, 0.1173], ["Ru", "2h", 0.5, 0.5, 0.3048]], "relaxed_in": "r²SCAN", "starting_structure": "a calculated one from the Alexandria database"}, "values": {"unscreened_plasma_energy_of_free_electrons_eV": 4.45, "least_unscreened_plasma_energy_over_polarisations_eV": 3.36, "polarisation_of_plasmon_and_onset": "across c", "lowest_plasmon_eV": 15.65, "interband_onset_eV": null, "reflectance_percent": {"450 nm": 54, "550 nm": 51, "633 nm": 50, "650 nm": 50}, "permittivity_at_633_nm": {"ε1": 11, "ε2": 22}, "dip_in_reflectance": {"wavelength_nm": 700, "reflectance_percent": 50}, "interband_ε2": {"0.5 eV": 86, "0.75 eV": 44, "1 eV": 27, "1.25 eV": 22, "1.5 eV": 19, "2 eV": 22, "3 eV": 27, "5 eV": 15}, "colour_CIELAB": {"L*": 77, "a*": 0, "b*": -3, "C*": 3}, "sunlight_absorbed_by_an_opaque_piece_percent": 42, "daylight_through_a_10_nm_film_percent": 18, "width_of_hyperbolic_range_eV": 0.0, "absorption_of_a_small_sphere_in_water_um2_per_um3": {"400 to 700 nm": 8.4, "700 to 1350 nm": 5.7}, "mean_interband_ε2_from_800_to_2500_nm": 35}, "ground_state": {"method": "r²SCAN", "program": "dft", "energy_above_hull_meV_per_atom": 63, "magnetic_order": "ferromagnetic"}, "notes_on_the_results": {"notes": ["The free electrons' plasma energy is 4.45 eV (4.9 across c and 3.4 along c). The plasmon is given for light polarised across c, where the crystal conducts best. That polarisation's ε₁ first rises through zero at 1.26 eV, but with an ε₂ of 24 that is too damped to count as a plasmon. The lowest zero that is sharp, or has little loss, is the plasmon at 15.65 eV.", "Up to 8 eV, the mean ε₂ of the transitions between bands has a local peak of 27 at 3.1 eV. For light polarised across c, the ε₂ of the transitions between bands is already over 1 at 0.3 eV, the lowest energy that is looked at, so no onset is given. A clear window, in which it stays under 1 just above the plasmon, is looked for only where the plasmon lies under 5 eV.", "At 633 nm, depending on the polarisation, it reflects 52% across c and 46% along c, a contrast of 6 points.", "The absorption of a small sphere of it in water has no strong, clear peak between 0.5 and 5 eV, but rises to 36 μm² per μm³ by 5 eV. The sphere's plasmon needs ε₁ near −3.5 and a small ε₂.", "From 3.15 eV to 3.69 eV, ε₁ is negative for one polarisation and positive for another, and that is the widest of several such stretches. But to count as hyperbolic it has to be larger in size than ε₂ in both, and no such range is 0.05 eV wide. Within that stretch it comes nearest at 3.40 eV, where ε is −4.0 + 22i across c and 5.1 + 24i along c.", "The remaining notes are on the crystal's structure and ground state.", "DFT often gives a metal weak moments that the real one lacks, so this one's may not be real."]}, "run_times": {"this_property": ["r²SCAN single point with independent-particle optics (10 atoms, 512 k-points, 128-point k-mesh for the optics, 174 bands, k·p interpolation between the k-points, spin-polarised): 4.1 min on 4 vCPUs (Intel Xeon)."]}}